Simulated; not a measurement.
{"formula": "Li14Cu2S9", "space_group": "P-3", "property": "band gap", "method": {"name": "HSE06, without phonons or spin–orbit coupling", "program": "dft", "known_error": "In our tests on 44 magnetic insulators of 3d metals, HSE06 missed the measured gap, mostly an edge of absorption, by 0.7 eV on average, and was usually too wide."}, "notes": ["The remaining notes are on the crystal's structure and ground state.", "r²SCAN can give a metal moments that are too large, or that the real one lacks, and can choose the wrong order."], "caution": "The crystal's structure or ground state is in some doubt; see the notes after the results.", "structure": {"cell": {"a": 6.993, "c": 9.645}, "sites": [["Li", "2c", 0, 0, 0.2527], ["Li", "6g", 0.0151, 0.3439, 0.0883], ["Li", "6g", 0.0375, 0.6727, 0.4057], ["Cu", "2d", "1/3", "2/3", 0.7418], ["S", "1a", 0, 0, 0], ["S", "2d", "1/3", "2/3", 0.9806], ["S", "6g", 0.032, 0.6905, 0.6623]], "relaxed_in": "r²SCAN", "starting_structure": "a calculated one from the Alexandria database"}, "values": {"band_gap_eV": 0.79, "gap_type": "direct", "valence_top_at": "Γ", "conduction_bottom_at": "Γ", "least_direct_gap_eV": 0.79, "sizes_of_the_largest_moments_within_atomic_spheres_μB": {"Cu": 0.53, "S": 0.13}}, "ground_state": {"method": "r²SCAN", "program": "dft", "energy_above_hull_meV_per_atom": 59, "band_gap_eV": 0.0, "magnetic_order": "ferromagnetic", "kind_of_order_is_decided_in_this_method": false}, "notes_on_the_results": {"notes": ["Both edges belong to the minority spin.", "The structure was relaxed as a metal's, since r²SCAN leaves it no gap.", "The remaining notes are on the crystal's structure and ground state.", "The magnetic order is undecided, since the lowest states are too close to rank with confidence.", "The ground state's Fermi level lies about 0.4 eV below a gap of about 3.2 eV, with 2 holes between them for every 25 atoms."]}, "run_times": {"this_property": ["HSE06 single point with band energies, 2 runs (25 atoms, 36 k-points, spin-polarised): 93 s (bands at 6 k-points) and 1.8 min (bands at 3 k-points) on 16 vCPUs (Intel Xeon).", "PBEsol+U single point (25 atoms, 9 k-points, spin-polarised): 6 s on 4 vCPUs (Intel Xeon).", "HSE06 single point (25 atoms, 36 k-points, spin-polarised): 55 s on 16 vCPUs (Intel Xeon).", "Together these used 69 vCPU-minutes."]}}